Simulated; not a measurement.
{"title": "The resistivity that dilute P adds to Mo3Si", "method": "Plane-wave PAW DFT in our DFT code, at 570 eV with a Fermi–Dirac smearing of 0.1 eV. In a small cell of 64 sites, r²SCAN relaxed each defect from one or more shaken starts with no symmetry, and the lowest end was searched for lower electronic and magnetic states in each functional but LAK, which is run without spin, and only where r²SCAN finds no moment. A moment that gains under 0.01 eV is dropped. That form, and up to two within 0.2 eV of it, were then relaxed with their symmetry held in a large cell of 216 sites at the crystal's own lattice, which chose between them. The resistivity is that of a lone defect in the infinite metal, to all orders in the large cell's self-consistent potential (on 3×3×3 k-points), and is averaged over its equivalent sites and orientations. One at.% is one defect for each 100 of the crystal's atoms. PBEsol, RPBE and LAK take the same structure, scaled to their own volume of the crystal. It's the cold, dilute limit, with no phonons, clusters or Kondo effect, and with no spin–orbit coupling unless that is named.", "our tests": "In our r²SCAN tests on about ten symmetric defects in six good metals, a denser mesh or a smearing of 0.04 eV changed the resistivity by at most 2%, and a cell of half the size by at most 4% (or 5% for one very weak scatterer). On 28 impurities' places, about twice as many fresh starts of the same kinds found nothing lower by more than about 0.01 eV, but other kinds of start often did. The functionals' spread is no bound on the error. Every guest between the sites also had a separate search, which began with it in a host atom's place. That found a lower form for about one in twelve, all in compounds, and their records give that form or tell of it. About half of all the guests between the sites also had a wider search in VASP, which led to a form lower than ours for about 4% of them, so some of the rest probably have one too. Where H, B, C, N, O, F, P, S, Cl or Ar stands for a host atom, it was also searched from farther off that site. That found a lower form or pair at about one site in five, as their records say. Other guests had that search only in a few roomy hosts. About 600 of the searched sites also had a wider search in VASP, which led to a still lower form or pair at about 4% of them, so some of the rest probably have one too.", "lab check": "This method passed its lab check on elemental metals. The main method differed from the measured residual resistivities of 67 solutes and vacancies, in 12 elemental metals, by 30% on average, where our limit for passing is 35%. The 6 vacancies were off by a factor of 1.6 on average (5 too high), and the 12 solutes in cobalt by a factor of 1.6 on average (11 too low). The worst was a magnetic solute, too low by a factor of 4.9 in r²SCAN, but within a quarter in three other functionals. The main method differed from 6 less certain values, among them Ru's only two, by a factor of 2.3 on average. We found no measurement for Rh, Ir or a compound.", "host": {"formula": "Mo3Si", "structure": "A15", "space group": "Pm-3n (223)", "a, b and c in r²SCAN, Å": [4.884, 4.884, 4.884]}, "defects": [{"defect": "P between the sites", "the added resistivity in the dilute limit, in µΩ·cm per at.%, as a mean over directions": {"r²SCAN": 22.2, "PBEsol": 21.6, "RPBE": 22.2, "LAK": 22.9}, "the methods' range, as % of their mean": 6, "that resistivity from the small cell, in r²SCAN": {"relaxed": 23.2}, "the relaxed defect, in r²SCAN": {"nearest atoms' distances from it, Å (and those of their sites in the perfect crystal)": ["1 Si at 1.99 (1.08)", "3 Mo at 2.28 (2.01)"], "largest move of a host atom, Å": 0.91, "swelling of the crystal at a fixed number of sites, Å³, from the stress": 21.4, "Bader charge, e": -1.51, "host atoms' median Bader charges, e": {"Si": -0.61, "Mo": 0.2}}, "search": {"starts": 8, "of which ended in this form": 2, "next lowest ends, in r²SCAN": [{"eV higher, in the large cell": 0.11, "nearest atoms": {"Mo": 3, "Si": 2}, "shortest distance, Å": 2.14}, {"eV higher, in the large cell": 0.09, "nearest atoms": {"Si": 1, "Mo": 5}, "shortest distance, Å": 2.07}]}, "doubts": ["Some of these results are doubtful; see the notes after them."], "notes_on_the_results": {"doubts": ["A host atom has moved 0.91 Å from its site, so the name says only how the defect began, and the method is less reliable for it."]}}, {"defect": "P on the Si site", "the added resistivity in the dilute limit, in µΩ·cm per at.%, as a mean over directions": {"r²SCAN": 0.434, "PBEsol": 0.435, "RPBE": 0.431, "LAK": 0.455}, "the methods' range, as % of their mean": 5, "that resistivity from the small cell, in r²SCAN": {"relaxed": 0.436, "with the host's atoms left on their sites": 0.379}, "the relaxed defect, in r²SCAN": {"nearest atoms' distances from it, Å (and those of their sites in the perfect crystal)": ["12 Mo at 2.72 (2.73)"], "largest move of a host atom, Å": 0.01, "swelling of the crystal at a fixed number of sites, Å³, from the stress": -1.3, "Bader charge, e": -1.13, "host atoms' median Bader charges, e": {"Si": -0.62, "Mo": 0.21}}, "search": {"starts": 2, "of which ended in this form": 2}}, {"defect": "P on the Mo site", "the added resistivity in the dilute limit, in µΩ·cm per at.%, as a mean over directions": {"r²SCAN": 15.0, "PBEsol": 15.1, "RPBE": 15.2, "LAK": 14.7}, "the methods' range, as % of their mean": 3, "that resistivity from the small cell, in r²SCAN": {"relaxed": 15.2, "with the host's atoms left on their sites": 16.7}, "the relaxed defect, in r²SCAN": {"nearest atoms' distances from it, Å (and those of their sites in the perfect crystal)": ["1 Mo at 2.35 (2.50)", "1 Mo at 2.35 (2.51)", "1 Si at 2.40 (2.24)", "2 Mo at 2.58 (2.55)", "2 Mo at 2.80 (2.81)", "2 Si at 2.80 (2.79)"], "largest move of a host atom, Å": 0.17, "distance from the site's middle, Å": 0.57, "swelling of the crystal at a fixed number of sites, Å³, from the stress": -0.3, "Bader charge, e": -0.92, "host atoms' median Bader charges, e": {"Si": -0.61, "Mo": 0.21}}, "search": {"starts": 2, "of which ended in this form": 2}}], "where it sits": {"about": "Each place's energy over the lowest one's, in eV, with any host atom that it replaces returned to the crystal. Vibrations are left out, and this doesn't say how much dissolves. The energies depend on the host's chemical potentials, and are given at the two outer bounds, where one of its own point defects costs nothing. A compound that forms a second phase first can stop an eV or more short of either. A functional is left out if those defects lack it, or if in it they would form by themselves. A place that is lowest at both bounds is lowest at any composition, and otherwise these don't settle it.", "at the bound that is rich in Mo": {"between the sites": {"r²SCAN": 6.99, "PBEsol": 7.02, "RPBE": 6.31}, "on the Si site": {"r²SCAN": 0.0, "PBEsol": 0.0, "RPBE": 0.0}, "on the Mo site": {"r²SCAN": 3.31, "PBEsol": 3.18, "RPBE": 2.84}}, "at the bound that is rich in Si": {"between the sites": {"r²SCAN": 4.66, "PBEsol": 4.77, "RPBE": 4.34}, "on the Si site": {"r²SCAN": 0.59, "PBEsol": 0.54, "RPBE": 0.63}, "on the Mo site": {"r²SCAN": 0.0, "PBEsol": 0.0, "RPBE": 0.0}}, "halfway between those": {"between the sites": {"r²SCAN": 5.53, "PBEsol": 5.62, "RPBE": 5.01}, "on the Si site": {"r²SCAN": 0.0, "PBEsol": 0.0, "RPBE": 0.0}, "on the Mo site": {"r²SCAN": 1.36, "PBEsol": 1.32, "RPBE": 1.11}}}, "series": ["The resistivity of P between the sites in conductors for wiring", "The resistivity of foreign atoms between the sites of Mo3Si", "The resistivity of P in place of an atom in conductors for wiring", "The resistivity of foreign atoms on the Si site of Mo3Si", "The resistivity of foreign atoms on the Mo site of Mo3Si"], "structures, in r²SCAN": {"crystal": {"primitive vectors, Å": [[4.8844, 0.0, 0.0], [0.0, 4.8844, 0.0], [0.0, 0.0, 4.8844]], "atoms, Å": ["Si 0 0 0", "Si 2.4422 2.4422 2.4422", "Mo 2.4422 0 3.6633", "Mo 2.4422 0 1.2211", "Mo 0 1.2211 2.4422", "Mo 0 3.6633 2.4422", "Mo 1.2211 2.4422 0", "Mo 3.6633 2.4422 0"], "supercell, in primitive vectors": [[3, 0, 0], [0, 3, 0], [0, 0, 3]]}, "P between the sites": {"place in the crystal, Å": [-0.623, -0.623, 0.623], "nearest atoms, from there": ["P 0 0 0", "Si 1.151 1.151 -1.151", "Mo 0.628 -0.706 2.072", "Mo -2.072 0.628 0.706", "Mo -0.706 -2.072 -0.628", "Mo 0.6 1.821 1.818", "Mo 1.821 -1.818 -0.6", "Mo -1.818 0.6 -1.821", "Mo 3.124 0.656 0.593", "Mo 0.656 -0.593 -3.124", "Mo -0.593 3.124 -0.656", "Si -1.879 -1.879 1.879", "Mo 0.608 -3.113 1.865", "Mo -1.865 0.608 3.113", "Mo -3.113 -1.865 -0.608", "Mo 1.932 3.287 -0.628", "Mo 3.287 0.628 -1.932", "Mo 0.628 1.932 -3.287", "Si 3.061 -1.817 1.83", "Si -1.83 3.061 1.817", "Si -1.817 -1.83 -3.061", "Mo 3.063 0.624 3.033", "Mo 0.624 -3.033 -3.063", "Mo -3.033 3.063 -0.624", "Si 0.614 0.643 4.306", "Si 0.643 -4.306 -0.614", "Si -4.306 0.614 -0.643"]}, "P on the Si site": {"place in the crystal, Å": [0.0, 0.0, 0.0], "nearest atoms, from there": ["P 0 0 0", "Mo 2.434 0 1.221", "Mo 0 1.221 2.434", "Mo 1.221 2.434 0", "Mo 2.434 0 -1.221", "Mo 0 1.221 -2.434", "Mo 0 -1.221 2.434", "Mo 1.221 -2.434 0", "Mo 0 -1.221 -2.434", "Mo -2.434 0 1.221", "Mo -1.221 2.434 0", "Mo -2.434 0 -1.221", "Mo -1.221 -2.434 0", "Si 2.443 2.443 2.443", "Si 2.443 2.443 -2.443", "Si 2.443 -2.443 2.443", "Si 2.443 -2.443 -2.443", "Si -2.443 2.443 2.443", "Si -2.443 2.443 -2.443", "Si -2.443 -2.443 2.443", "Si -2.443 -2.443 -2.443"]}, "P on the Mo site": {"place in the crystal, Å": [2.442, 0.0, 3.663], "nearest atoms, from there": ["P 0 0.565 -0.003", "Mo 0 -0.027 -2.272", "Mo 0 -0.017 2.273", "Si 0 -2.411 -1.172", "Si -2.448 -0.035 1.215", "Si 2.448 -0.035 1.215", "Si 0 2.58 -1.3", "Mo -2.445 1.219 -1.209", "Mo 2.445 1.219 -1.209", "Mo -1.235 2.475 1.209", "Mo 1.235 2.475 1.209", "Mo -2.475 -1.238 -1.222", "Mo 2.475 -1.238 -1.222", "Mo -1.225 -2.484 1.238", "Mo 1.225 -2.484 1.238", "Si 0 2.409 3.633", "Si -2.415 0.004 -3.637", "Si 2.415 0.004 -3.637", "Si 0 -2.425 3.649", "Mo -1.225 -2.434 -3.642", "Mo 1.225 -2.434 -3.642", "Mo -2.439 1.22 3.645", "Mo 2.439 1.22 3.645", "Mo -2.441 -1.231 3.657", "Mo 2.441 -1.231 3.657"]}}, "run_times": ["r²SCAN relaxation of the perfect crystal in our DFT code (8 atoms): 7 s on 8 vCPUs (AMD EPYC).", "r²SCAN relaxations from several starts, without symmetry, in our DFT code, 3 runs (64 to 65 atoms): 560 to 3,136 s each on 16 vCPUs (Intel Xeon, Intel Xeon 6975P-C).", "r²SCAN relaxation in our DFT code, 2 runs (216 to 217 atoms): 202 to 685 s each on 16 vCPUs (Intel Xeon, Intel Xeon 6975P-C).", "r²SCAN relaxation in our DFT code, in which at least one calculation stopped for want of memory, 3 runs: 226 to 602 s each on 16 vCPUs (AMD EPYC 9R45, Intel Xeon 6975P-C, Intel Xeon Platinum 8488C).", "r²SCAN relaxation in our DFT code, 3 runs (216 to 217 atoms): 27 to 30 s each on one H100.", "r²SCAN search for lower electronic states in our DFT code, 3 runs (64 to 65 atoms): 228 to 1,740 s each on 16 vCPUs (AMD EPYC 9R45, Intel Xeon, Intel Xeon 6975P-C).", "PBEsol stresses of the perfect crystal, for its volume, in our DFT code (8 atoms): 12 s on 8 vCPUs (AMD EPYC).", "PBEsol search for lower electronic states in our DFT code, 3 runs (64 to 65 atoms): 95 to 571 s each on 16 vCPUs (AMD EPYC, Intel Xeon, Intel Xeon 6975P-C).", "RPBE stresses of the perfect crystal, for its volume, in our DFT code (8 atoms): 12 s on 8 vCPUs (AMD EPYC).", "RPBE search for lower electronic states in our DFT code, 3 runs (64 to 65 atoms): 167 to 440 s each on 16 vCPUs (AMD EPYC, Intel Xeon).", "r²SCAN residual resistivity in our DFT code, 8 runs (64 to 217 atoms): 78 to 994 s each on 16 vCPUs (AMD EPYC, AMD EPYC 9755, Intel Xeon, Intel Xeon 6975P-C).", "PBEsol residual resistivity in our DFT code, 3 runs (216 to 217 atoms): 430 to 838 s each on 16 vCPUs (AMD EPYC 9755, Intel Xeon 6975P-C).", "RPBE residual resistivity in our DFT code, 3 runs (216 to 217 atoms): 480 to 743 s each on 16 vCPUs (AMD EPYC 9755, Intel Xeon).", "LAK stresses of the perfect crystal, for its volume, in our DFT code (8 atoms): 23 s on 8 vCPUs (AMD EPYC).", "LAK residual resistivity in our DFT code, in which at least one calculation stopped for want of memory, 2 runs: 584 to 713 s each on 16 vCPUs (Intel Xeon, Intel Xeon 6975P-C).", "LAK residual resistivity in our DFT code, 2 runs (216 to 217 atoms): 29 to 33 s each on one H100.", "r²SCAN single point on the perfect supercell in our DFT code, 2 runs (64 to 216 atoms): 10 to 45 s each on 16 vCPUs (AMD EPYC).", "PBEsol single point on the perfect supercell in our DFT code (216 atoms): 26 s on 16 vCPUs (AMD EPYC).", "RPBE single point on the perfect supercell in our DFT code (216 atoms): 36 s on 16 vCPUs (AMD EPYC).", "r²SCAN stresses of the perfect crystal, for its volume, in our DFT code (8 atoms): 22 s on 8 vCPUs (AMD EPYC).", "LAK residual resistivity in our DFT code (216 atoms): 538 s on 16 vCPUs (Intel Xeon 6975P-C)."]}